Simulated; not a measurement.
{"material": "amorphous Al₀.₆Si₀.₄O₁.₇ on monolayer MoTe₂", "family": "amorphous insulators on monolayer channels", "design": {"channel": "MoTe2", "host": "Al", "guest": "Si", "share": 0.4, "nitrogen": 0}, "what": "one periodic stack of amorphous Al₀.₆Si₀.₄O₁.₇ and monolayer MoTe₂, with two interfaces", "formula": "Al36Mo12H8O106Si24Te24", "method": "A stack is periodic, with one perfect trigonal prismatic sheet of 12 formula units between the two faces of a film of the insulator. The film was melted and quenched alone by the learned potential PET-MAD, with every mass set to 25 u, and four hydrogens on each face, which extra anions balance (two H₂O in an oxide). Restraints kept it within 21 Å, the anions apart, and each hydrogen on an anion near its face. That potential, with D3's dispersion, laid the sheet on the film and set the stack's height. Then r²SCAN+rVV10 relaxed its atoms for up to about eight steps at Γ, and r²SCAN at one other k-point lined up the sheet and the film's middle by the potentials at their atoms. The insulator's edges are medians over 6 cells of the glass alone, which PET-MAD quenched and r²SCAN relaxed. They are from PBE0 with 1/ε∞ of exact exchange, in one snapshot of PET-MAD's zero-point and 300 K vibrations. The sheet is cut from the 2H crystal, as r²SCAN+rVV10 relaxes that. Its edges are the free sheet's in HSE06, each moved as spin–orbit coupling moves r²SCAN's. The code is our DFT code, but for the crystal, the spin–orbit shifts and the glass's ε∞, which are VASP's.", "check_against_measurements": {"summary": "This method failed its check, against 20 barriers for holes by photoemission on MoS₂ and WS₂ of one or more layers. A change of insulator was 1.31 eV off (root mean square), where 0.5 was allowed and predicting no change gives 1.28. The values were 1.0 eV off, and the worst, one each of TiO₂ and ZnO, 2.5 eV. Three changes of channel on silica were 0.95 eV off, against 0.57. Six conduction edges by internal photoemission were from 0.4 eV too low to 1.4 eV too high. These figures are from before hydrogen was tethered to the anions in the melt. The channel's gap, which the barrier for electrons subtracts, is unchecked, as are the density, the permittivity and the bonds.", "properties": {}}, "caveats": ["The barriers rest on the dipoles of the film's faces, which the potential and the assumed amount of hydrogen set, and the standard errors leave that out. The potential feels no long-range field, and nothing keeps a film unpolarised. So a stack's barriers are for the film's middle, between faces whose own can differ by 2 eV. An insulator that is grown on a sheet may meet it quite differently, and its screening of the sheet's gap isn't included.", "A stack has a gap if r²SCAN gives it over 0.3 eV at its one k-point. The others are averaged in, and the mean is unsound if they are the majority.", "By our own rule, a cell is partly crystallised if its cations' strongest Bragg peak is over half a perfect crystal's. Glassy ones have 0.15 to 0.4 of it, and some lie between.", "The hybrid's gaps of these glasses can miss those of real films by about 2 eV either way. Silica's is 9.9 eV against a measured 8.9 (Afanas'ev and Stesmans, 2000).", "The quick quench leaves defects in some films, such as molecules of water, or silicon with under four anions."], "this_stack": {"electron_barrier_ev": 2.059, "hole_barrier_ev": 4.702, "r2scan_gap_at_one_k_point_ev": 1.517}, "mean_of_all_stacks": {"electron_barrier_ev": 1.752, "hole_barrier_ev": 5.015, "percent_with_a_gap": 100.0}, "partly_crystallised": false, "strongest_bragg_peak_of_the_cations": 0.222, "closest_pair_across_without_hydrogen": {"atoms": "Te–O", "angstrom": 3.07}, "hydrogens_on_no_anion": 0, "oxygens_with_two_or_more_hydrogens": 1, "silicons_with_under_four_anions": 0, "quench_ps": 14.1, "structure_from_learned_potential": {"lattice_angstrom": [[12.271, 0.0, 0.0], [-6.135, 10.627, 0.0], [0.0, 0.0, 26.064]], "sites_fractional": [["Mo", 0.2085, 0.7067, 0.0574], ["Te", 0.8769, 0.376, 0.9898], ["Te", 0.8751, 0.3737, 0.1267], ["Mo", 0.3746, 0.0397, 0.0577], ["Te", 0.041, 0.7067, 0.9888], ["Te", 0.0422, 0.7076, 0.1264], ["Mo", 0.2094, 0.2072, 0.0582], ["Te", 0.8756, 0.8737, 0.9879], ["Te", 0.8743, 0.8726, 0.1265], ["Mo", 0.3744, 0.5395, 0.0573], ["Te", 0.0427, 0.2076, 0.9895], ["Te", 0.0419, 0.2067, 0.1271], ["Mo", 0.5409, 0.8739, 0.0575], ["Te", 0.208, 0.5396, 0.9884], ["Te", 0.2102, 0.5415, 0.127], ["Mo", 0.5413, 0.3734, 0.0576], ["Te", 0.2084, 0.0407, 0.9887], ["Te", 0.2087, 0.0399, 0.127], ["Mo", 0.7098, 0.7072, 0.0564], ["Te", 0.3746, 0.373, 0.9885], ["Te", 0.3757, 0.3746, 0.1271], ["Mo", 0.8755, 0.0396, 0.0578], ["Te", 0.5406, 0.7067, 0.9881], ["Te", 0.5441, 0.7081, 0.1241], ["Mo", 0.7088, 0.2072, 0.0576], ["Te", 0.3742, 0.8729, 0.9883], ["Te", 0.3747, 0.8733, 0.1266], ["Mo", 0.8742, 0.5411, 0.0581], ["Te", 0.542, 0.2062, 0.9888], ["Te", 0.5413, 0.2062, 0.1268], ["Mo", 0.0417, 0.8743, 0.0576], ["Te", 0.7077, 0.5389, 0.9881], ["Te", 0.7071, 0.5407, 0.1264], ["Mo", 0.0433, 0.3747, 0.0583], ["Te", 0.7073, 0.0379, 0.9898], ["Te", 0.7094, 0.0411, 0.1259], ["O", 0.1438, 0.2476, 0.3387], ["O", 0.5232, 0.8153, 0.309], ["O", 0.0669, 0.8293, 0.6438], ["Al", 0.2573, 0.8303, 0.3778], ["O", 0.1931, 0.2083, 0.4297], ["O", 0.0671, 0.4597, 0.3198], ["O", 0.8281, 0.0796, 0.3651], ["O", 0.0775, 0.2683, 0.538], ["O", 0.6664, 0.0599, 0.303], ["O", 0.1292, 0.6432, 0.6444], ["Al", 0.0908, 0.96, 0.328], ["O", 0.8306, 0.9682, 0.7701], ["Al", 0.8078, 0.5279, 0.8267], ["O", 0.1617, 0.3682, 0.7764], ["O", 0.9869, 0.9044, 0.8527], ["O", 0.5627, 0.9328, 0.3983], ["O", 0.6589, 0.4237, 0.6986], ["Al", 0.498, 0.8407, 0.6504], ["Al", 0.7928, 0.0856, 0.7563], ["Si", 0.9227, 0.3761, 0.4748], ["O", 0.366, 0.569, 0.326], ["O", 0.0968, 0.0027, 0.5799], ["O", 0.6667, 0.5619, 0.6161], ["O", 0.5299, 0.7182, 0.3934], ["O", 0.611, 0.5606, 0.3655], ["Si", 0.4252, 0.053, 0.6457], ["O", 0.1991, 0.9663, 0.279], ["O", 0.0694, 0.1056, 0.7662], ["Al", 0.4163, 0.4132, 0.7476], ["O", 0.6304, 0.0252, 0.7629], ["Al", 0.9757, 0.1069, 0.3362], ["O", 0.2698, 0.4742, 0.4946], ["Si", 0.5571, 0.3151, 0.8236], ["O", 0.4881, 0.1154, 0.6992], ["Si", 0.4216, 0.5627, 0.4956], ["O", 0.4077, 0.9475, 0.7837], ["O", 0.4051, 0.6781, 0.6379], ["O", 0.6764, 0.4166, 0.857], ["Al", 0.9545, 0.4462, 0.3614], ["Al", 0.5388, 0.9914, 0.2594], ["O", 0.2976, 0.5516, 0.8566], ["Al", 0.8203, 0.9268, 0.5039], ["Al", 0.4999, 0.8698, 0.7746], ["O", 0.2528, 0.5322, 0.6982], ["O", 0.5859, 0.313, 0.5264], ["O", 0.7893, 0.313, 0.3484], ["Al", 0.6709, 0.9439, 0.3472], ["Si", 0.8901, 0.2514, 0.6724], ["O", 0.185, 0.8599, 0.5199], ["O", 0.9574, 0.0467, 0.4727], ["O", 0.7461, 0.8452, 0.3452], ["O", 0.6939, 0.9746, 0.4806], ["O", 0.462, 0.7096, 0.487], ["O", 0.4927, 0.7898, 0.7178], ["O", 0.935, 0.5765, 0.3609], ["O", 0.3876, 0.096, 0.5083], ["O", 0.6156, 0.2534, 0.7809], ["O", 0.1053, 0.8184, 0.3737], ["Al", 0.1554, 0.4525, 0.8295], ["Al", 0.9941, 0.7738, 0.8375], ["O", 0.8867, 0.2436, 0.6116], ["Al", 0.6779, 0.7169, 0.3869], ["O", 0.7965, 0.1858, 0.8916], ["Si", 0.1503, 0.4196, 0.5338], ["Al", 0.0712, 0.9066, 0.5288], ["O", 0.3716, 0.9489, 0.3398], ["O", 0.1077, 0.0616, 0.6797], ["O", 0.417, 0.5581, 0.7705], ["O", 0.4881, 0.5537, 0.5466], ["Si", 0.8806, 0.7243, 0.7352], ["O", 0.8465, 0.6794, 0.7964], ["O", 0.9582, 0.8726, 0.7381], ["O", 0.8509, 0.7094, 0.4065], ["O", 0.9347, 0.785, 0.3147], ["Al", 0.5713, 0.7802, 0.2433], ["Al", 0.5731, 0.8264, 0.449], ["O", 0.5043, 0.5213, 0.6937], ["Al", 0.1069, 0.3535, 0.2985], ["Al", 0.8381, 0.8493, 0.2906], ["O", 0.718, 0.5814, 0.5062], ["O", 0.4856, 0.7705, 0.8232], ["O", 0.4257, 0.9247, 0.6358], ["O", 0.44, 0.633, 0.231], ["Al", 0.0202, 0.6103, 0.7821], ["Si", 0.1944, 0.1283, 0.7349], ["Si", 0.1089, 0.7425, 0.6757], ["O", 0.3739, 0.2188, 0.2666], ["Si", 0.3711, 0.5155, 0.2688], ["O", 0.1944, 0.4849, 0.5879], ["O", 0.7175, 0.7887, 0.4528], ["O", 0.1098, 0.5345, 0.7777], ["O", 0.4546, 0.0629, 0.2519], ["O", 0.874, 0.2163, 0.7951], ["Si", 0.7678, 0.9083, 0.6063], ["O", 0.3111, 0.7233, 0.3748], ["Si", 0.6448, 0.5372, 0.6757], ["Al", 0.9598, 0.9966, 0.8101], ["Al", 0.7341, 0.3577, 0.7317], ["Al", 0.6864, 0.429, 0.4874], ["Al", 0.654, 0.2791, 0.3883], ["Al", 0.8114, 0.1887, 0.324], ["Si", 0.5188, 0.169, 0.5415], ["O", 0.8818, 0.123, 0.6978], ["O", 0.8199, 0.4209, 0.4745], ["O", 0.7766, 0.2605, 0.6999], ["O", 0.3946, 0.3417, 0.3726], ["O", 0.9822, 0.6697, 0.7189], ["Al", 0.237, 0.5916, 0.6348], ["O", 0.5589, 0.9011, 0.2152], ["O", 0.1216, 0.7844, 0.802], ["O", 0.4562, 0.1956, 0.8572], ["Al", 0.9344, 0.9954, 0.7074], ["O", 0.2483, 0.0454, 0.7596], ["O", 0.612, 0.388, 0.422], ["Al", 0.8115, 0.7156, 0.47], ["O", 0.8606, 0.9148, 0.6502], ["Si", 0.1388, 0.9826, 0.6352], ["O", 0.9518, 0.2176, 0.2929], ["O", 0.2855, 0.0353, 0.6424], ["O", 0.5994, 0.099, 0.5272], ["Al", 0.6438, 0.6234, 0.5614], ["O", 0.2309, 0.4077, 0.2544], ["Al", 0.5316, 0.0945, 0.7579], ["Al", 0.4263, 0.6235, 0.703], ["O", 0.9687, 0.3784, 0.4178], ["O", 0.9594, 0.614, 0.8531], ["O", 0.4966, 0.383, 0.7933], ["O", 0.649, 0.9114, 0.6281], ["O", 0.8465, 0.023, 0.5621], ["O", 0.9792, 0.9993, 0.2908], ["O", 0.0223, 0.0106, 0.3827], ["O", 0.0393, 0.449, 0.5128], ["Si", 0.1311, 0.4421, 0.7337], ["O", 0.296, 0.2723, 0.7246], ["O", 0.6425, 0.1552, 0.4319], ["O", 0.9477, 0.1053, 0.8604], ["O", 0.4637, 0.4531, 0.2737], ["O", 0.5322, 0.5998, 0.8631], ["O", 0.1518, 0.0014, 0.4687], ["O", 0.8536, 0.4695, 0.7742], ["Si", 0.25, 0.2287, 0.3718], ["Si", 0.6934, 0.1095, 0.4826], ["Al", 0.3724, 0.0813, 0.3039], ["O", 0.7528, 0.665, 0.7041], ["O", 0.7239, 0.7958, 0.561], ["O", 0.9175, 0.8331, 0.5082], ["O", 0.841, 0.22, 0.4986], ["Si", 0.4333, 0.6223, 0.829], ["O", 0.0332, 0.3572, 0.8698], ["O", 0.5, 0.1567, 0.6017], ["O", 0.514, 0.1699, 0.3584], ["Al", 0.4874, 0.0282, 0.3914], ["O", 0.0196, 0.3726, 0.6936], ["Si", 0.2746, 0.974, 0.4826], ["Si", 0.4231, 0.7067, 0.3515], ["O", 0.3358, 0.9397, 0.4333], ["O", 0.4773, 0.5031, 0.4506], ["Si", 0.0756, 0.0682, 0.4406], ["Si", 0.9527, 0.7122, 0.3644], ["Si", 0.915, 0.2255, 0.853], ["O", 0.7204, 0.7965, 0.2458], ["Al", 0.2501, 0.9062, 0.7667], ["Al", 0.9241, 0.1897, 0.5573], ["O", 0.2277, 0.8204, 0.7115], ["O", 0.2482, 0.1019, 0.3498], ["Si", 0.5171, 0.4474, 0.4033], ["H", 0.1845, 0.9039, 0.2537], ["H", 0.2995, 0.1912, 0.2461], ["H", 0.529, 0.4946, 0.2995], ["H", 0.4139, 0.3131, 0.2713], ["H", 0.7744, 0.2498, 0.8975], ["H", 0.4827, 0.1839, 0.8906], ["H", 0.9743, 0.0967, 0.8944], ["H", 0.6129, 0.6743, 0.8671]]}, "structure_after_r2scan": {"lattice_angstrom": [[12.271, 0.0, 0.0], [-6.135, 10.627, 0.0], [0.0, 0.0, 26.064]], "sites_fractional": [["Mo", 0.231, 0.7296, 0.0558], ["Te", 0.8943, 0.3992, 0.9877], ["Te", 0.8939, 0.3976, 0.1265], ["Mo", 0.3874, 0.0576, 0.056], ["Te", 0.0598, 0.7316, 0.989], ["Te", 0.0609, 0.731, 0.1235], ["Mo", 0.2328, 0.2303, 0.0564], ["Te", 0.8947, 0.8985, 0.9866], ["Te", 0.8939, 0.8959, 0.1271], ["Mo", 0.3871, 0.5567, 0.0556], ["Te", 0.0599, 0.2291, 0.9903], ["Te", 0.0614, 0.2308, 0.1242], ["Mo", 0.559, 0.9019, 0.0567], ["Te", 0.2255, 0.5627, 0.9859], ["Te", 0.2276, 0.564, 0.1264], ["Mo", 0.5603, 0.4029, 0.0557], ["Te", 0.2265, 0.0636, 0.986], ["Te", 0.2275, 0.0639, 0.1265], ["Mo", 0.7341, 0.7303, 0.0558], ["Te", 0.393, 0.3961, 0.9853], ["Te", 0.394, 0.3974, 0.1262], ["Mo", 0.8891, 0.0581, 0.0576], ["Te", 0.5604, 0.7304, 0.9894], ["Te", 0.5612, 0.7295, 0.1207], ["Mo", 0.7324, 0.2302, 0.0565], ["Te", 0.3932, 0.8963, 0.9859], ["Te", 0.3916, 0.896, 0.1261], ["Mo", 0.8883, 0.5602, 0.0566], ["Te", 0.5606, 0.2296, 0.9897], ["Te", 0.5593, 0.2302, 0.1231], ["Mo", 0.0608, 0.9029, 0.0565], ["Te", 0.7277, 0.5643, 0.9856], ["Te", 0.7261, 0.5637, 0.1265], ["Mo", 0.0608, 0.402, 0.0566], ["Te", 0.7262, 0.0603, 0.988], ["Te", 0.7267, 0.0641, 0.1268], ["O", 0.1398, 0.244, 0.3396], ["O", 0.5203, 0.8089, 0.3086], ["O", 0.0651, 0.8276, 0.6429], ["Al", 0.2524, 0.8156, 0.381], ["O", 0.1926, 0.2015, 0.4299], ["O", 0.0605, 0.4542, 0.3207], ["O", 0.8241, 0.0729, 0.3652], ["O", 0.0741, 0.2638, 0.5385], ["O", 0.662, 0.0514, 0.3032], ["O", 0.1249, 0.6401, 0.6446], ["Al", 0.0854, 0.9596, 0.3252], ["O", 0.8267, 0.9659, 0.7703], ["Al", 0.8028, 0.5267, 0.8275], ["O", 0.1553, 0.3658, 0.7771], ["O", 0.9816, 0.9051, 0.852], ["O", 0.5598, 0.9271, 0.3989], ["O", 0.6536, 0.419, 0.6995], ["Al", 0.4918, 0.8361, 0.6502], ["Al", 0.7873, 0.0816, 0.756], ["Si", 0.9179, 0.3715, 0.4754], ["O", 0.3676, 0.5621, 0.326], ["O", 0.095, 0.0027, 0.5801], ["O", 0.6607, 0.5539, 0.616], ["O", 0.5319, 0.7146, 0.3931], ["O", 0.6088, 0.5551, 0.366], ["Si", 0.4213, 0.049, 0.6461], ["O", 0.1924, 0.9497, 0.2815], ["O", 0.0629, 0.1014, 0.7666], ["Al", 0.411, 0.4091, 0.7478], ["O", 0.6253, 0.0211, 0.7632], ["Al", 0.9716, 0.1029, 0.336], ["O", 0.2657, 0.4693, 0.4948], ["Si", 0.5518, 0.3104, 0.8242], ["O", 0.4843, 0.1089, 0.6998], ["Si", 0.4176, 0.5569, 0.4954], ["O", 0.4023, 0.9437, 0.7843], ["O", 0.4005, 0.6734, 0.6378], ["O", 0.6699, 0.4156, 0.8565], ["Al", 0.9446, 0.4385, 0.3607], ["Al", 0.5345, 0.9784, 0.2594], ["O", 0.294, 0.549, 0.8557], ["Al", 0.8182, 0.9223, 0.5037], ["Al", 0.4945, 0.866, 0.7749], ["O", 0.248, 0.5287, 0.6985], ["O", 0.5806, 0.3057, 0.5257], ["O", 0.7812, 0.3034, 0.3481], ["Al", 0.6665, 0.9358, 0.3471], ["Si", 0.8859, 0.2483, 0.6726], ["O", 0.1798, 0.8532, 0.5226], ["O", 0.9564, 0.0413, 0.4728], ["O", 0.7453, 0.8401, 0.3453], ["O", 0.6914, 0.9698, 0.4809], ["O", 0.4588, 0.7037, 0.4864], ["O", 0.4865, 0.786, 0.7177], ["O", 0.9156, 0.5628, 0.3589], ["O", 0.3822, 0.0878, 0.51], ["O", 0.6114, 0.2502, 0.781], ["O", 0.0992, 0.7942, 0.3809], ["Al", 0.1503, 0.4517, 0.83], ["Al", 0.989, 0.7743, 0.8373], ["O", 0.8838, 0.24, 0.6117], ["Al", 0.6793, 0.7118, 0.3871], ["O", 0.7806, 0.2032, 0.8847], ["Si", 0.1466, 0.415, 0.5341], ["Al", 0.0678, 0.9022, 0.5304], ["O", 0.3616, 0.9375, 0.3428], ["O", 0.1037, 0.0593, 0.6799], ["O", 0.413, 0.554, 0.7702], ["O", 0.4835, 0.5477, 0.5466], ["Si", 0.8758, 0.7207, 0.7343], ["O", 0.8431, 0.6773, 0.7953], ["O", 0.9545, 0.8681, 0.7353], ["O", 0.8463, 0.7037, 0.4075], ["O", 0.9386, 0.7853, 0.3176], ["Al", 0.5714, 0.7713, 0.241], ["Al", 0.5711, 0.8211, 0.4488], ["O", 0.4994, 0.5166, 0.6936], ["Al", 0.1017, 0.3495, 0.2986], ["Al", 0.8364, 0.8427, 0.2908], ["O", 0.713, 0.576, 0.5067], ["O", 0.4812, 0.7669, 0.8232], ["O", 0.4194, 0.9197, 0.6348], ["O", 0.4385, 0.6255, 0.2305], ["Al", 0.0148, 0.6091, 0.783], ["Si", 0.1886, 0.1259, 0.7354], ["Si", 0.1046, 0.7399, 0.6758], ["O", 0.3792, 0.2069, 0.2662], ["Si", 0.3665, 0.5081, 0.268], ["O", 0.1894, 0.4804, 0.5883], ["O", 0.7161, 0.7847, 0.4537], ["O", 0.1057, 0.5344, 0.7769], ["O", 0.4476, 0.0477, 0.2539], ["O", 0.8698, 0.2143, 0.793], ["Si", 0.7626, 0.9035, 0.6064], ["O", 0.3112, 0.7133, 0.3764], ["Si", 0.6391, 0.5314, 0.6759], ["Al", 0.9534, 0.0015, 0.813], ["Al", 0.7304, 0.3544, 0.7327], ["Al", 0.6816, 0.4235, 0.4877], ["Al", 0.6473, 0.2698, 0.3884], ["Al", 0.8054, 0.1805, 0.3238], ["Si", 0.5148, 0.1625, 0.5421], ["O", 0.8769, 0.1197, 0.6977], ["O", 0.8176, 0.4192, 0.4768], ["O", 0.7725, 0.259, 0.6991], ["O", 0.3921, 0.3357, 0.3724], ["O", 0.9776, 0.6663, 0.718], ["Al", 0.2324, 0.5877, 0.6351], ["O", 0.563, 0.8957, 0.2149], ["O", 0.1155, 0.783, 0.8013], ["O", 0.4542, 0.1893, 0.858], ["Al", 0.9297, 0.9908, 0.7084], ["O", 0.2447, 0.0442, 0.7595], ["O", 0.6076, 0.3809, 0.4223], ["Al", 0.809, 0.7107, 0.4712], ["O", 0.8555, 0.9125, 0.6505], ["Si", 0.1362, 0.9815, 0.6355], ["O", 0.9473, 0.2127, 0.2934], ["O", 0.283, 0.0347, 0.6428], ["O", 0.5955, 0.0923, 0.528], ["Al", 0.6391, 0.6175, 0.5617], ["O", 0.2244, 0.4052, 0.2545], ["Al", 0.527, 0.0908, 0.7592], ["Al", 0.4216, 0.6195, 0.7032], ["O", 0.9595, 0.3721, 0.4179], ["O", 0.9548, 0.6144, 0.8531], ["O", 0.4853, 0.3722, 0.7937], ["O", 0.6428, 0.9061, 0.6275], ["O", 0.8419, 0.0176, 0.562], ["O", 0.9748, 0.9954, 0.2904], ["O", 0.0211, 0.0059, 0.3824], ["O", 0.0364, 0.4447, 0.5125], ["Si", 0.1259, 0.4399, 0.7342], ["O", 0.2885, 0.2701, 0.7243], ["O", 0.6414, 0.151, 0.433], ["O", 0.9354, 0.1085, 0.8618], ["O", 0.453, 0.4388, 0.2729], ["O", 0.5315, 0.5939, 0.8592], ["O", 0.1486, 0.9932, 0.4691], ["O", 0.8491, 0.4677, 0.7747], ["Si", 0.2468, 0.224, 0.3713], ["Si", 0.6904, 0.1043, 0.4833], ["Al", 0.3635, 0.067, 0.3052], ["O", 0.7474, 0.6605, 0.7032], ["O", 0.7193, 0.7896, 0.5619], ["O", 0.9141, 0.828, 0.5098], ["O", 0.8377, 0.2158, 0.4996], ["Si", 0.4301, 0.6188, 0.8285], ["O", 0.0245, 0.36, 0.8689], ["O", 0.4986, 0.1532, 0.6024], ["O", 0.5068, 0.1588, 0.3603], ["Al", 0.4802, 0.0175, 0.3923], ["O", 0.0157, 0.3698, 0.6934], ["Si", 0.2703, 0.9644, 0.4843], ["Si", 0.4231, 0.6996, 0.3512], ["O", 0.3325, 0.9279, 0.4363], ["O", 0.4723, 0.4961, 0.4506], ["Si", 0.0743, 0.0616, 0.4404], ["Si", 0.9496, 0.7039, 0.3662], ["Si", 0.9042, 0.2306, 0.8518], ["O", 0.7188, 0.7848, 0.2465], ["Al", 0.2453, 0.9044, 0.7669], ["Al", 0.9206, 0.1846, 0.5577], ["O", 0.2235, 0.8193, 0.7114], ["O", 0.2441, 0.0981, 0.3476], ["Si", 0.5142, 0.4418, 0.4032], ["H", 0.1751, 0.8963, 0.2522], ["H", 0.4142, 0.2031, 0.2335], ["H", 0.5214, 0.4827, 0.2971], ["H", 0.4056, 0.2979, 0.2723], ["H", 0.791, 0.2714, 0.9066], ["H", 0.4849, 0.1789, 0.8907], ["H", 0.9636, 0.104, 0.8962], ["H", 0.5821, 0.6582, 0.8837]]}, "definitions": "The barrier for holes is the channel's valence edge less the insulator's, and that for electrons is the insulator's conduction edge less the channel's. By our own rule, the glass's valence edge passes over one filled level for every 20 anions, which in oxides usually puts it 0.2 to 0.7 eV under the highest, and with nitrogen can put it further. Its conduction edge passes over up to as many empty levels that are spread over fewer than ten atoms.", "run_times": ["r²SCAN and HSE06 on the channel in our DFT code, 2 runs (3 to 12 atoms): 17 to 235 s each on 16 vCPUs (AMD EPYC, Intel Xeon).", "melt, quench and vibrations of the glass with PET-MAD, 6 runs (116 atoms): 2,317 to 2,415 s each on 4 vCPUs (AMD EPYC).", "r²SCAN relaxation of the glass in our DFT code, 6 runs (116 atoms): 118 to 211 s each on 16 vCPUs (AMD EPYC, Intel Xeon).", "levels of the glass in our DFT code, once with HSE06 and twice with dielectric-dependent PBE0, 6 runs (116 atoms): 167 to 314 s each on 16 vCPUs (AMD EPYC, Intel Xeon).", "melt and quench of the film with PET-MAD, 16 runs (174 atoms): 2,805 to 3,688 s each on 4 vCPUs (AMD EPYC).", "relaxation of the sheet on the film with PET-MAD and D3, 16 runs (210 atoms): 420 to 1,103 s each on 4 vCPUs (AMD EPYC, Intel Xeon).", "r²SCAN+rVV10 relaxation of the stack in our DFT code, 16 runs (210 atoms): 87 to 347 s each on 16 vCPUs (AMD EPYC, Intel Xeon)."]}